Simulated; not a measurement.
{"formula": "Bi2Fe2Ga2O9", "space_group": "Pbam", "property": "infrared spectrum", "method": {"name": "r²SCAN+U (U = 2.5 eV on Fe), from the harmonic vibrations at Γ and the Born charges, with those charges from Berry phases, and with the electronic permittivity in HSE06", "program": "dft", "known_error": "In our tests of r²SCAN on 200 measured infrared and Raman lines of 41 crystals, half of the frequencies were within 1.6% and nine in ten within 7%, soft ones worst, but no intensity was compared with a measurement; none of those tests was on a magnet."}, "notes": ["In our tests HSE06's electronic permittivity was 5% below the measured one in MnO, and 7 to 25% below PBEsol+U's in four oxides.", "By symmetry, the optical modes are 12Ag + 12B1g + 9B2g + 9B3g, seen in Raman spectra alone; 8B1u + 14B2u + 14B3u, seen in infrared spectra alone; and 9Au, seen in neither.", "Only a few kinds of bond are examined in naming a mode's motion, so it may also stretch others.", "The lines are at their harmonic, transverse frequencies, and a negative one is imaginary. Stability away from Γ wasn't calculated. Intensities are areas, averaged over directions and for a mole of the formula as it's written. A relative one has the largest as 100, and is null where symmetry forbids the line. Brackets give the direction of the field that is absorbed. Only the main shares of the kinetic energy are given.", "The values leave out spin–orbit coupling.", "The remaining notes are on the crystal's structure and ground state.", "In our tests on oxides, the gap in r²SCAN with a U missed measured ones by 0.5 eV on average, and was about as often too wide as too narrow.", "r²SCAN+U can choose the wrong magnetic order, or give one to a crystal that really has none."], "caution": "The crystal's structure or ground state is in some doubt; see the notes after the results.", "values": {"infrared_active_lines": 36, "strongest_line_cm-1": null, "as_calculated_for_the_unstable_structure": {"strongest_line_cm-1": 352, "its_intensity_km_per_mol": 2195, "total_intensity_km_per_mol": 13074, "highest_polar_longitudinal_frequency_cm-1": 880, "lines": [{"frequency_cm-1": -33, "symmetry": "Au", "relative_intensity": null, "raman_active": false, "kinetic_energy": "O 52%, Bi 38%"}, {"frequency_cm-1": 62, "symmetry": "B3g", "relative_intensity": null, "raman_active": true, "kinetic_energy": "Bi 88%"}, {"frequency_cm-1": 63, "symmetry": "B2g", "relative_intensity": null, "raman_active": true, "kinetic_energy": "Bi 87%"}, {"frequency_cm-1": 64, "symmetry": "B1u (∥ c)", "relative_intensity": 9, "raman_active": false, "kinetic_energy": "O 94%"}, {"frequency_cm-1": 69, "symmetry": "B2u (∥ b)", "relative_intensity": 4, "raman_active": false, "kinetic_energy": "Bi 70%, O 19%"}, {"frequency_cm-1": 83, "symmetry": "B3u (∥ a)", "relative_intensity": 0, "raman_active": false, "kinetic_energy": "O 46%, Bi 39%"}, {"frequency_cm-1": 88, "symmetry": "Ag", "relative_intensity": null, "raman_active": true, "kinetic_energy": "Bi 93%"}, {"frequency_cm-1": 93, "symmetry": "Ag", "relative_intensity": null, "raman_active": true, "kinetic_energy": "Bi 94%"}, {"frequency_cm-1": 95, "symmetry": "B1g", "relative_intensity": null, "raman_active": true, "kinetic_energy": "Bi 81%, O 17%"}, {"frequency_cm-1": 98, "symmetry": "B2u (∥ b)", "relative_intensity": 0, "raman_active": false, "kinetic_energy": "O 50%, Ga 32%"}, {"frequency_cm-1": 108, "symmetry": "Au", "relative_intensity": null, "raman_active": false, "kinetic_energy": "O 52%, Bi 44%"}, {"frequency_cm-1": 113, "symmetry": "B3u (∥ a)", "relative_intensity": 7, "raman_active": false, "kinetic_energy": "Bi 52%, O 38%"}, {"frequency_cm-1": 118, "symmetry": "B1u (∥ c)", "relative_intensity": 3, "raman_active": false, "kinetic_energy": "Fe 42%, Bi 33%, O 25%"}, {"frequency_cm-1": 118, "symmetry": "B1g", "relative_intensity": null, "raman_active": true, "kinetic_energy": "Bi 87%"}, {"frequency_cm-1": 128, "symmetry": "B2u (∥ b)", "relative_intensity": 7, "raman_active": false, "kinetic_energy": "Bi 43%, Ga 30%, O 17%"}, {"frequency_cm-1": 130, "symmetry": "B3g", "relative_intensity": null, "raman_active": true, "kinetic_energy": "O 46%, Ga 33%, Fe 20%"}, {"frequency_cm-1": 136, "symmetry": "Au", "relative_intensity": null, "raman_active": false, "kinetic_energy": "Fe 72%, O 21%"}, {"frequency_cm-1": 136, "symmetry": "B3u (∥ a)", "relative_intensity": 2, "raman_active": false, "kinetic_energy": "Ga 61%, O 16%"}, {"frequency_cm-1": 153, "symmetry": "B3u (∥ a)", "relative_intensity": 0, "raman_active": false, "kinetic_energy": "Ga 36%, O 29%, Bi 26%"}, {"frequency_cm-1": 156, "symmetry": "B2g", "relative_intensity": null, "raman_active": true, "kinetic_energy": "Ga 46%, Fe 40%"}, {"frequency_cm-1": 165, "symmetry": "B2u (∥ b)", "relative_intensity": 3, "raman_active": false, "kinetic_energy": "O 50%, Ga 29%, Fe 19%"}, {"frequency_cm-1": 172, "symmetry": "Au", "relative_intensity": null, "raman_active": false, "kinetic_energy": "O 52%, Ga 41%"}, {"frequency_cm-1": 180, "symmetry": "B3g", "relative_intensity": null, "raman_active": true, "kinetic_energy": "Fe 68%, O 16%"}, {"frequency_cm-1": 181, "symmetry": "B2g", "relative_intensity": null, "raman_active": true, "kinetic_energy": "Fe 59%, O 36%"}, {"frequency_cm-1": 193, "symmetry": "B3u (∥ a)", "relative_intensity": 3, "raman_active": false, "kinetic_energy": "O 52%, Fe 30%"}, {"frequency_cm-1": 194, "symmetry": "B1u (∥ c)", "relative_intensity": 4, "raman_active": false, "kinetic_energy": "O 41%, Ga 35%, Fe 20%"}, {"frequency_cm-1": 197, "symmetry": "Ag", "relative_intensity": null, "raman_active": true, "kinetic_energy": "Ga 85%"}, {"frequency_cm-1": 202, "symmetry": "B1g", "relative_intensity": null, "raman_active": true, "kinetic_energy": "Ga 71%"}, {"frequency_cm-1": 211, "symmetry": "B2u (∥ b)", "relative_intensity": 22, "raman_active": false, "kinetic_energy": "O 61%, Ga 31%"}, {"frequency_cm-1": 214, "symmetry": "B3g", "relative_intensity": null, "raman_active": true, "kinetic_energy": "Fe 67%, O 28%"}, {"frequency_cm-1": 215, "symmetry": "B2g", "relative_intensity": null, "raman_active": true, "kinetic_energy": "Fe 55%, O 41%"}, {"frequency_cm-1": 219, "symmetry": "B1g", "relative_intensity": null, "raman_active": true, "kinetic_energy": "O 85%"}, {"frequency_cm-1": 231, "symmetry": "Ag", "relative_intensity": null, "raman_active": true, "kinetic_energy": "O 88%"}, {"frequency_cm-1": 239, "symmetry": "B2u (∥ b)", "relative_intensity": 5, "raman_active": false, "kinetic_energy": "Fe 39%, O 36%, Ga 16%"}, {"frequency_cm-1": 266, "symmetry": "Au", "relative_intensity": null, "raman_active": false, "kinetic_energy": "O 60%, Ga 38%"}, {"frequency_cm-1": 284, "symmetry": "B3u (∥ a)", "relative_intensity": 17, "raman_active": false, "kinetic_energy": "O 40%, Ga 27%, Fe 27%"}, {"frequency_cm-1": 285, "symmetry": "B1u (∥ c)", "relative_intensity": 18, "raman_active": false, "kinetic_energy": "O 56%, Ga 38%"}, {"frequency_cm-1": 292, "symmetry": "Ag", "relative_intensity": null, "raman_active": true, "kinetic_energy": "O 64%, Ga 20%"}, {"frequency_cm-1": 296, "symmetry": "B2g", "relative_intensity": null, "raman_active": true, "kinetic_energy": "Fe 32%, Ga 31%, O 31%"}, {"frequency_cm-1": 297, "symmetry": "B1g", "relative_intensity": null, "raman_active": true, "kinetic_energy": "Ga 60%, O 37%"}, {"frequency_cm-1": 301, "symmetry": "B3g", "relative_intensity": null, "raman_active": true, "kinetic_energy": "Ga 39%, Fe 32%, O 24%"}, {"frequency_cm-1": 305, "symmetry": "B3u (∥ a)", "relative_intensity": 2, "raman_active": false, "kinetic_energy": "O 74%, Fe 20%"}, {"frequency_cm-1": 309, "symmetry": "B2u (∥ b)", "relative_intensity": 6, "raman_active": false, "kinetic_energy": "O 64%, Fe 28%"}, {"frequency_cm-1": 310, "symmetry": "Ag", "relative_intensity": null, "raman_active": true, "kinetic_energy": "Ga 58%, O 36%"}, {"frequency_cm-1": 327, "symmetry": "Ag", "relative_intensity": null, "raman_active": true, "kinetic_energy": "O 96%"}, {"frequency_cm-1": 337, "symmetry": "B3u (∥ a)", "relative_intensity": 15, "raman_active": false, "kinetic_energy": "O 67%, Fe 22%"}, {"frequency_cm-1": 338, "symmetry": "B3g", "relative_intensity": null, "raman_active": true, "kinetic_energy": "O 99%"}, {"frequency_cm-1": 347, "symmetry": "B2g", "relative_intensity": null, "raman_active": true, "kinetic_energy": "O 94%"}, {"frequency_cm-1": 347, "symmetry": "B2u (∥ b)", "relative_intensity": 51, "raman_active": false, "kinetic_energy": "O 62%, Fe 27%"}, {"frequency_cm-1": 352, "symmetry": "B1u (∥ c)", "relative_intensity": 100, "raman_active": false, "kinetic_energy": "O 77%, Fe 22%"}, {"frequency_cm-1": 358, "symmetry": "Au", "relative_intensity": null, "raman_active": false, "kinetic_energy": "O 79%, Fe 19%"}, {"frequency_cm-1": 365, "symmetry": "B1g", "relative_intensity": null, "raman_active": true, "kinetic_energy": "O 63%, Ga 34%"}, {"frequency_cm-1": 370, "symmetry": "B2u (∥ b)", "relative_intensity": 21, "raman_active": false, "kinetic_energy": "O 60%, Fe 30%"}, {"frequency_cm-1": 371, "symmetry": "B3u (∥ a)", "relative_intensity": 41, "raman_active": false, "kinetic_energy": "O 54%, Fe 41%"}, {"frequency_cm-1": 376, "symmetry": "Ag", "relative_intensity": null, "raman_active": true, "kinetic_energy": "Fe 73%"}, {"frequency_cm-1": 379, "symmetry": "Au", "relative_intensity": null, "raman_active": false, "kinetic_energy": "O 94%"}, {"frequency_cm-1": 381, "symmetry": "B1g", "relative_intensity": null, "raman_active": true, "kinetic_energy": "Fe 79%"}, {"frequency_cm-1": 399, "symmetry": "B3g", "relative_intensity": null, "raman_active": true, "kinetic_energy": "O 94%"}, {"frequency_cm-1": 406, "symmetry": "B2u (∥ b)", "relative_intensity": 60, "raman_active": false, "kinetic_energy": "O 94%"}, {"frequency_cm-1": 434, "symmetry": "Ag", "relative_intensity": null, "raman_active": true, "kinetic_energy": "O 94%"}, {"frequency_cm-1": 440, "symmetry": "B1u (∥ c)", "relative_intensity": 18, "raman_active": false, "kinetic_energy": "O 99%"}, {"frequency_cm-1": 441, "symmetry": "B2g", "relative_intensity": null, "raman_active": true, "kinetic_energy": "O 94%"}, {"frequency_cm-1": 446, "symmetry": "B1g", "relative_intensity": null, "raman_active": true, "kinetic_energy": "O 97%"}, {"frequency_cm-1": 458, "symmetry": "B2g", "relative_intensity": null, "raman_active": true, "kinetic_energy": "O 95%"}, {"frequency_cm-1": 475, "symmetry": "B3u (∥ a)", "relative_intensity": 41, "raman_active": false, "kinetic_energy": "O 92%"}, {"frequency_cm-1": 487, "symmetry": "B3g", "relative_intensity": null, "raman_active": true, "kinetic_energy": "O 97%"}, {"frequency_cm-1": 534, "symmetry": "B1g", "relative_intensity": null, "raman_active": true, "kinetic_energy": "O 97%"}, {"frequency_cm-1": 535, "symmetry": "B3u (∥ a)", "relative_intensity": 0, "raman_active": false, "kinetic_energy": "O 95%"}, {"frequency_cm-1": 535, "symmetry": "B2u (∥ b)", "relative_intensity": 0, "raman_active": false, "kinetic_energy": "O 90%"}, {"frequency_cm-1": 542, "symmetry": "Au", "relative_intensity": null, "raman_active": false, "kinetic_energy": "O 96%"}, {"frequency_cm-1": 546, "symmetry": "B1u (∥ c)", "relative_intensity": 0, "raman_active": false, "kinetic_energy": "O 98%"}, {"frequency_cm-1": 548, "symmetry": "B1g", "relative_intensity": null, "raman_active": true, "kinetic_energy": "O 93%"}, {"frequency_cm-1": 553, "symmetry": "Ag", "relative_intensity": null, "raman_active": true, "kinetic_energy": "O 95%"}, {"frequency_cm-1": 593, "symmetry": "B3g", "relative_intensity": null, "raman_active": true, "kinetic_energy": "O 92%", "motion": "stretches Ga–O"}, {"frequency_cm-1": 602, "symmetry": "B1u (∥ c)", "relative_intensity": 49, "raman_active": false, "kinetic_energy": "O 92%", "motion": "stretches Ga–O"}, {"frequency_cm-1": 603, "symmetry": "B2g", "relative_intensity": null, "raman_active": true, "kinetic_energy": "O 93%", "motion": "stretches Ga–O"}, {"frequency_cm-1": 614, "symmetry": "Au", "relative_intensity": null, "raman_active": false, "kinetic_energy": "O 94%", "motion": "stretches Ga–O"}, {"frequency_cm-1": 639, "symmetry": "B2u (∥ b)", "relative_intensity": 21, "raman_active": false, "kinetic_energy": "O 92%", "motion": "stretches Ga–O"}, {"frequency_cm-1": 659, "symmetry": "B3u (∥ a)", "relative_intensity": 5, "raman_active": false, "kinetic_energy": "O 93%", "motion": "stretches Ga–O"}, {"frequency_cm-1": 671, "symmetry": "Ag", "relative_intensity": null, "raman_active": true, "kinetic_energy": "O 95%", "motion": "stretches Ga–O"}, {"frequency_cm-1": 679, "symmetry": "B3u (∥ a)", "relative_intensity": 36, "raman_active": false, "kinetic_energy": "O 93%", "motion": "stretches Ga–O"}, {"frequency_cm-1": 683, "symmetry": "B2u (∥ b)", "relative_intensity": 1, "raman_active": false, "kinetic_energy": "O 93%", "motion": "stretches Ga–O"}, {"frequency_cm-1": 689, "symmetry": "B1g", "relative_intensity": null, "raman_active": true, "kinetic_energy": "O 94%", "motion": "stretches Ga–O"}, {"frequency_cm-1": 748, "symmetry": "Ag", "relative_intensity": null, "raman_active": true, "kinetic_energy": "O 96%", "motion": "stretches Ga–O"}, {"frequency_cm-1": 758, "symmetry": "B1g", "relative_intensity": null, "raman_active": true, "kinetic_energy": "O 95%", "motion": "stretches Ga–O"}, {"frequency_cm-1": 863, "symmetry": "B2u (∥ b)", "relative_intensity": 14, "raman_active": false, "kinetic_energy": "O 94%", "motion": "stretches Ga–O"}, {"frequency_cm-1": 867, "symmetry": "B3u (∥ a)", "relative_intensity": 7, "raman_active": false, "kinetic_energy": "O 94%", "motion": "stretches Ga–O"}]}}, "structure": {"cell": {"a": 8.045, "b": 8.4, "c": 5.966}, "sites": [["Bi", "4g", 0.1801, 0.3235, 0], ["Fe", "4e", 0, 0, 0.2591], ["Ga", "4h", 0.1469, 0.6617, 0.5], ["O", "2d", 0, 0.5, 0.5], ["O", "4g", 0.1522, 0.0654, 0], ["O", "4h", 0.1357, 0.0938, 0.5], ["O", "8i", 0.1281, 0.7891, 0.2441]], "relaxed_in": "r²SCAN+U (U = 2.5 eV on Fe)", "starting_structure": "a calculated one from the Open Quantum Materials Database"}, "ground_state": {"method": "r²SCAN+U", "program": "dft", "energy_above_hull_meV_per_atom": 8, "magnetic_order": "antiferromagnetic"}, "notes_on_the_results": {"notes": ["No line or strength counts as a value, since the structure is unstable.", "The Born charges, as means over directions and each element's atoms, are 4.00 for Bi, 3.58 for Fe, 3.20 for Ga and −2.39 for O. A line's dipole needn't follow from the mean Born charges, since their principal values run from 3.02 to 5.69 for Bi, from 2.88 to 4.32 for Fe and from −3.86 to −1.33 for O.", "An imaginary frequency means that in r²SCAN+U the crystal would distort along that vibration. Moving the atoms along the vibration at 33i cm⁻¹ would lower the space group to P2_12_12.", "The remaining notes are on the crystal's structure and ground state.", "In rougher runs, whose k-points may differ, another magnetic order lies only 2.8 meV per Fe above the one that is given, and has a gap in r²SCAN+U that is about 0.4 eV wider."]}, "run_times": {"this_property": ["r²SCAN+U finite-difference Γ-point phonons with their ground state (30 atoms, 48 k-points, spin-polarised): 21 min on 16 vCPUs (AMD EPYC).", "r²SCAN+U single point with Berry-phase polarisation, 28 runs (30 atoms, 80 k-points, spin-polarised): 34 to 90 s each on 16 vCPUs (AMD EPYC), summing to 27 min.", "HSE06 single point (30 atoms, 3×3×3 k-mesh, spin-polarised): 79 s on 16 vCPUs (AMD EPYC).", "HSE06 DFPT permittivity and Born charges with their ground state (30 atoms, 3×3×3 k-mesh, further k-points of its own for the field's response, spin-polarised): 15 min on 32 vCPUs (AMD EPYC).", "Together these used 21 vCPU-hours."]}}